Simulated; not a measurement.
{"molecule": "4-ClC6H4NH2", "what": "How 4-chloroaniline ionises, takes up an electron and breaks into ions, in the gas", "formula": "C6H6ClN", "smiles": "Nc1ccc(Cl)cc1", "about": "Each species is calculated as one molecule in vacuum, in its lowest form found. Molecules are chosen to fill series, and some have never been made.", "series": ["The ions of the anilines 4-XC6H4NH2, in the gas", "Ions by the loss of H from the anilines 4-XC6H4NH2, in the gas", "Ions by the loss of NH2 from the anilines 4-XC6H4NH2, in the gas", "Ions by the loss of all but C6H6N (SMILES Nc1cc[c]cc1) from the anilines 4-XC6H4NH2, in the gas"], "method": {"program": "PySCF 2.15.1, with density fitting. Our own code converges most of its orbitals, by direct minimisation, moves the atoms, and does some of its sums in a faster order.", "structures": "Relaxed in ωB97X-D3(BJ) and def2-TZVP (def2-SVP on C and H past 12 atoms), with core potentials beyond Kr, and with diffuse s and p functions for an anion. Differences of its forces gave the harmonic vibrations. Hirshfeld's charges and spins rest on spherical, spin-restricted Hartree–Fock atoms in their ground configurations, with fractional fillings.", "search": "A neutral's shapes, conformers and spins were searched with the learned potential OrbMol-v2, and then with DFT. Each ion was relaxed in its likely spins, first in def2-SVP, from the neutral's structure, from forms that the potential proposed and, with up to 8 atoms, from stretched and bent ones. It's the lowest form that any start reached, even if its bonds changed. Other isomers weren't searched for, and may lie lower.", "energies": "Differences of single points on those structures, with all electrons and scalar relativity (X2C), in x2c-TZVPPall with diffuse s, p and d functions (on H, x2c-TZVPall with a diffuse s). Each electronic state is the lowest found in ωB97X-D3(BJ), and the other methods start from it. Open shells are unrestricted, and so is a singlet where that was found to lower it. The main method is ωB97M-V, whose VV10 term is added after convergence, and B2GP-PLYP is a double hybrid. Each species has the spin that is lowest in ωB97M-V, unless all three other functionals put another lower. PBE0, and r²SCAN more so, tend to spread a hole or an extra electron too widely, which makes such ions too stable. An anion counts only if it holds its electron, in ωB97M-V and at its own structure, since the energy of one that doesn't depends on the basis.", "CCSD(T)": "On BHandHLYP's determinant of the same state, in x2c-QZVPPall with diffuse s to f functions (on H, x2c-TZVPPall with diffuse s and p). The empty orbitals are cut to the natural ones with fillings over about 10⁻⁴, and MP2 adds the rest. The valence is correlated, with the outer core of groups 1 to 12 and the filled d shell of groups 13 and 14. It isn't extrapolated to a complete basis.", "shared_terms": "Every method's value includes the same spin–orbit shift, from two-component X2C with Boettger's screening, in a split-valence basis, with 30% exact and 70% non-collinear Slater exchange, whose spin part is scaled where a transition metal's spin would otherwise change. In tests that scaling itself lowered a state by up to 0.14 eV (2% of an ionisation energy), and which states had it isn't recorded. The shift can also miss much of a degenerate level's lowering, which matters most in small radicals of heavy metals. Adiabatic values and thresholds are for 0 K, with the same unscaled zero-point energies. Vertical ones have none. An affinity is positive where the anion lies below the neutral.", "neutrals_whose_search_was_refined_in_PBE0-D3(BJ)_in_dft": ["NH2"]}, "checks_against_measurements": ["On 58 measured vertical ionisation energies of main-group molecules (all closed-shell, and mostly halides, hydrides and organics), ωB97M-V is off by a mean of 0.14 eV (1.3%), which passes the limit of 3% that was set beforehand, as do its trends. Its mean signed error is -0.7%, and its largest is 0.64 eV. Its differences between related molecules are 8% off, and 123 of the 123 that are clearly not zero have the right sign. The other methods' mean errors are PBE0-D3(BJ) 2.6% on 58, r²SCAN-D4 3.9% on 58, B2GP-PLYP-D3(BJ) 1.5% on 58, CCSD(T) 0.8% on 57.", "On 34 measured adiabatic ionisation energies of main-group molecules (mostly small hydrides, halides and alkyls, and none of Ga, In, Sn or Zn), ωB97M-V is off by a mean of 0.16 eV (1.6%), which passes the limit of 3% that was set beforehand, as do its trends. Its mean signed error is -1.5%, and its largest is 0.49 eV. Its differences between related molecules are 6% off, and 62 of the 63 that are clearly not zero have the right sign. The other methods' mean errors are PBE0-D3(BJ) 2.0% on 52, r²SCAN-D4 2.6% on 52, B2GP-PLYP-D3(BJ) 1.4% on 52, CCSD(T) 0.7% on 52. Cases that ωB97M-V was probably fitted to don't count for it.", "On 16 measured thresholds of dissociative ionisation (of halomethanes, three hydrides and three carbonyls), ωB97M-V is off by a mean of 0.25 eV (2.1%), which passes the limit of 3% that was set beforehand, as do its trends. Its mean signed error is -2.1%, and its largest is 0.86 eV. Its differences between related molecules are 8% off, and 20 of the 21 that are clearly not zero have the right sign. The other methods' mean errors are PBE0-D3(BJ) 0.8% on 16, r²SCAN-D4 2.1% on 16, B2GP-PLYP-D3(BJ) 4.0% on 16, CCSD(T) 1.0% on 14.", "Vertical affinities and the other thresholds have no check of their own."], "check_of_the_search": "120 of these molecules, of up to 25 atoms, were drawn at random and calculated again from other starts, with twice the search. Of 63 main-group ones, 59 kept their ionisation energies and adiabatic affinity within 0.05 eV (about 0.5% of an ionisation energy), and in 1 a value changed by over 0.2 eV or only one search found the ion. Of 57 with a transition metal, 54 kept their ionisation energies and adiabatic affinity within 0.05 eV (about 0.5% of an ionisation energy), and in none a value changed by over 0.2 eV or only one search found the ion.", "check_in_a_second_code": "Psi4 1.11 repeated ωB97M-V's single points for 56 small molecules drawn at random, from its own first guess and with no search for the electronic state. Of 99 adiabatic ionisation energies and affinities, 88 agree within 0.02 eV (about 0.2% of an ionisation energy, or 1% of an affinity), and 9 differ by over 0.1 eV. In 8 of those Psi4's total energies are the higher, as they would be if it stopped in a higher state. The median difference is 0.3 meV. ", "doubts": ["Some of these results are doubtful; see the notes after them."], "ionisation": {"vertical_ionisation_energy": {"eV": {"ωB97M-V": 7.92, "PBE0-D3(BJ)": 7.8, "r²SCAN-D4": 7.7, "B2GP-PLYP-D3(BJ)": 7.97, "CCSD(T)": 8.04}, "agreement": "They agree on its sign, and span 0.34 eV (4% of ωB97M-V's).", "of_which_eV": {"spin–orbit": 0.0}}, "adiabatic_ionisation_energy": {"eV": {"ωB97M-V": 7.58, "PBE0-D3(BJ)": 7.48, "r²SCAN-D4": 7.42, "B2GP-PLYP-D3(BJ)": 7.67, "CCSD(T)": 7.72}, "agreement": "They agree on its sign, and span 0.30 eV (4% of ωB97M-V's).", "of_which_eV": {"zero-point": 0.02, "spin–orbit": 0.0}}, "the_ion's_relaxation_from_the_neutral's_structure_in_ωB97M-V_eV": -0.36, "the_orbital_that_is_emptied_in_ωB97M-V": {"percent_on": {"C 2p": 63, "N 2p": 24, "Cl 3p": 10}, "rms_radius_Å": 2.3, "without_that_electron_it_is_a": "doublet"}}, "attachment": {"notes": ["At the neutral's structure, 4-ClC6H4NH2⁻ isn't bound in these calculations, so no vertical affinity is given.", "No form of 4-ClC6H4NH2⁻ was found that holds its electron and lies less than 1 eV above 4-ClC6H4NH2, in ωB97X-D3(BJ) and without zero-point energy.", "With its dipole of 3.2 D in ωB97M-V, the neutral may hold an electron very weakly at its own structure, farther out than these bases reach."]}, "breaking": {"a_threshold_is": "The least energy that an electron has to bring, for two parts at rest in their lowest forms. An ion can appear later than that, since no barrier or rate of breaking is calculated, and attachment happens only at the molecule's resonances, which aren't calculated either. A negative threshold means that the step gives out energy. To break a bond into neutrals or an ion pair, an electron usually has to excite the molecule first, which can take several eV more than the energy given. Only the breaks that are listed were calculated, and another, such as one within a ligand or the loss of H2 or HX, may need less.", "breaks": [{"parts": [{"species": "C6H5ClN (SMILES [NH]c1ccc(Cl)cc1)", "spins": {"C6H5ClN (SMILES [NH]c1ccc(Cl)cc1)": "doublet", "C6H5ClN⁺ (from the SMILES [NH]c1ccc(Cl)cc1)": "singlet", "C6H5ClN⁻ (from the SMILES [NH]c1ccc(Cl)cc1)": "singlet"}, "in_ωB97M-V_eV": {"adiabatic ionisation energy": 7.86, "adiabatic electron affinity": 1.81}}, {"species": "H", "name": "hydrogen atom", "spins": {"H": "doublet", "H⁺": "singlet", "H⁻": "singlet"}, "in_ωB97M-V_eV": {"adiabatic ionisation energy": 13.45, "adiabatic electron affinity": 0.76}}], "thresholds": [{"bond dissociation energy at 0 K": "4-ClC6H4NH2 → C6H5ClN (SMILES [NH]c1ccc(Cl)cc1) + H", "eV": {"ωB97M-V": 3.87, "PBE0-D3(BJ)": 3.75, "r²SCAN-D4": 3.67, "B2GP-PLYP-D3(BJ)": 3.98, "CCSD(T)": 3.86}, "agreement": "They agree on its sign, and span 0.31 eV (8% of ωB97M-V's).", "of_which_eV": {"zero-point": -0.37, "spin–orbit": 0.0}}, {"dissociative ionisation": "e⁻ + 4-ClC6H4NH2 → C6H5ClN⁺ (from the SMILES [NH]c1ccc(Cl)cc1) + H + 2 e⁻", "eV": {"ωB97M-V": 11.73, "PBE0-D3(BJ)": 11.7, "r²SCAN-D4": 11.63, "B2GP-PLYP-D3(BJ)": 11.64, "CCSD(T)": 11.71}, "agreement": "They agree on its sign, and span 0.10 eV (1% of ωB97M-V's).", "of_which_eV": {"zero-point": -0.32, "spin–orbit": 0.0}, "dissociation_energy_of_4-ClC6H4NH2⁺_into_these_in_ωB97M-V_eV": 4.15}, {"dissociative ionisation": "e⁻ + 4-ClC6H4NH2 → C6H5ClN (SMILES [NH]c1ccc(Cl)cc1) + H⁺ + 2 e⁻", "eV": {"ωB97M-V": 17.32, "PBE0-D3(BJ)": 17.39, "r²SCAN-D4": 17.28, "B2GP-PLYP-D3(BJ)": 17.56, "CCSD(T)": 17.47}, "agreement": "They agree on its sign, and span 0.28 eV (2% of ωB97M-V's).", "of_which_eV": {"zero-point": -0.37, "spin–orbit": 0.0}, "dissociation_energy_of_4-ClC6H4NH2⁺_into_these_in_ωB97M-V_eV": 9.74}, {"dissociative attachment": "e⁻ + 4-ClC6H4NH2 → C6H5ClN⁻ (from the SMILES [NH]c1ccc(Cl)cc1) + H", "eV": {"ωB97M-V": 2.07, "PBE0-D3(BJ)": 2.01, "r²SCAN-D4": 1.94, "B2GP-PLYP-D3(BJ)": 1.99, "CCSD(T)": 2.0}, "agreement": "They agree on its sign, and span 0.13 eV (6% of ωB97M-V's).", "of_which_eV": {"zero-point": -0.39, "spin–orbit": 0.0}}, {"dissociative attachment": "e⁻ + 4-ClC6H4NH2 → C6H5ClN (SMILES [NH]c1ccc(Cl)cc1) + H⁻", "eV": {"ωB97M-V": 3.11, "PBE0-D3(BJ)": 3.17, "r²SCAN-D4": 2.99, "B2GP-PLYP-D3(BJ)": 3.47, "CCSD(T)": 3.14}, "agreement": "They agree on its sign, and span 0.48 eV (15% of ωB97M-V's).", "of_which_eV": {"zero-point": -0.37, "spin–orbit": 0.0}}, {"ion pair": "e⁻ + 4-ClC6H4NH2 → C6H5ClN⁺ (from the SMILES [NH]c1ccc(Cl)cc1) + H⁻ + e⁻", "eV": {"ωB97M-V": 10.97, "PBE0-D3(BJ)": 11.11, "r²SCAN-D4": 10.96, "B2GP-PLYP-D3(BJ)": 11.13, "CCSD(T)": 10.99}, "agreement": "They agree on its sign, and span 0.17 eV (2% of ωB97M-V's).", "of_which_eV": {"zero-point": -0.32, "spin–orbit": 0.0}}]}, {"parts": [{"species": "C6H4Cl (SMILES Clc1cc[c]cc1)", "spins": {"C6H4Cl (SMILES Clc1cc[c]cc1)": "doublet", "C6H4Cl⁺ (from the SMILES Clc1cc[c]cc1)": "singlet", "C6H4Cl⁻ (from the SMILES Clc1cc[c]cc1)": "singlet"}, "in_ωB97M-V_eV": {"adiabatic ionisation energy": 8.36, "adiabatic electron affinity": 1.46}}, {"species": "NH2", "name": "amino radical", "spins": {"NH2": "doublet", "NH2⁺": "triplet", "NH2⁻": "singlet"}, "in_ωB97M-V_eV": {"adiabatic ionisation energy": 11.11, "adiabatic electron affinity": 0.67}}], "thresholds": [{"bond dissociation energy at 0 K": "4-ClC6H4NH2 → C6H4Cl (SMILES Clc1cc[c]cc1) + NH2", "eV": {"ωB97M-V": 4.51, "PBE0-D3(BJ)": 4.43, "r²SCAN-D4": 4.2, "B2GP-PLYP-D3(BJ)": 4.45, "CCSD(T)": 4.42}, "agreement": "They agree on its sign, and span 0.31 eV (7% of ωB97M-V's).", "of_which_eV": {"zero-point": -0.29, "spin–orbit": 0.0}}, {"dissociative ionisation": "e⁻ + 4-ClC6H4NH2 → C6H4Cl⁺ (from the SMILES Clc1cc[c]cc1) + NH2 + 2 e⁻", "eV": {"ωB97M-V": 12.87, "PBE0-D3(BJ)": 12.96, "r²SCAN-D4": 12.73, "B2GP-PLYP-D3(BJ)": 12.9, "CCSD(T)": 12.95}, "agreement": "They agree on its sign, and span 0.23 eV (2% of ωB97M-V's).", "of_which_eV": {"zero-point": -0.36, "spin–orbit": 0.0}, "dissociation_energy_of_4-ClC6H4NH2⁺_into_these_in_ωB97M-V_eV": 5.29}, {"dissociative ionisation": "e⁻ + 4-ClC6H4NH2 → C6H4Cl (SMILES Clc1cc[c]cc1) + NH2⁺ + 2 e⁻", "eV": {"ωB97M-V": 15.62, "PBE0-D3(BJ)": 15.52, "r²SCAN-D4": 15.28, "B2GP-PLYP-D3(BJ)": 15.53, "CCSD(T)": 15.55}, "agreement": "They agree on its sign, and span 0.34 eV (2% of ωB97M-V's).", "of_which_eV": {"zero-point": -0.36, "spin–orbit": 0.0}, "dissociation_energy_of_4-ClC6H4NH2⁺_into_these_in_ωB97M-V_eV": 8.04}, {"dissociative attachment": "e⁻ + 4-ClC6H4NH2 → C6H4Cl⁻ (from the SMILES Clc1cc[c]cc1) + NH2", "eV": {"ωB97M-V": 3.04, "PBE0-D3(BJ)": 3.17, "r²SCAN-D4": 2.99, "B2GP-PLYP-D3(BJ)": 3.04, "CCSD(T)": 2.97}, "agreement": "They agree on its sign, and span 0.20 eV (7% of ωB97M-V's).", "of_which_eV": {"zero-point": -0.34, "spin–orbit": 0.0}}, {"dissociative attachment": "e⁻ + 4-ClC6H4NH2 → C6H4Cl (SMILES Clc1cc[c]cc1) + NH2⁻", "eV": {"ωB97M-V": 3.84, "PBE0-D3(BJ)": 3.89, "r²SCAN-D4": 3.67, "B2GP-PLYP-D3(BJ)": 3.8, "CCSD(T)": 3.7}, "agreement": "They agree on its sign, and span 0.22 eV (6% of ωB97M-V's).", "of_which_eV": {"zero-point": -0.31, "spin–orbit": 0.0}}, {"ion pair": "e⁻ + 4-ClC6H4NH2 → C6H4Cl⁺ (from the SMILES Clc1cc[c]cc1) + NH2⁻ + e⁻", "eV": {"ωB97M-V": 12.2, "PBE0-D3(BJ)": 12.42, "r²SCAN-D4": 12.2, "B2GP-PLYP-D3(BJ)": 12.25, "CCSD(T)": 12.23}, "agreement": "They agree on its sign, and span 0.22 eV (2% of ωB97M-V's).", "of_which_eV": {"zero-point": -0.37, "spin–orbit": 0.0}}]}, {"parts": [{"species": "C6H6N (SMILES Nc1cc[c]cc1)", "spins": {"C6H6N (SMILES Nc1cc[c]cc1)": "doublet", "C6H6N⁺ (from the SMILES Nc1cc[c]cc1)": "triplet", "C6H6N⁻ (from the SMILES Nc1cc[c]cc1)": "singlet"}, "in_ωB97M-V_eV": {"adiabatic ionisation energy": 7.54, "adiabatic electron affinity": 1.03}}, {"species": "Cl", "name": "chlorine atom", "spins": {"Cl": "doublet", "Cl⁺": "triplet", "Cl⁻": "singlet"}, "in_ωB97M-V_eV": {"adiabatic ionisation energy": 12.99, "adiabatic electron affinity": 3.59}}], "thresholds": [{"bond dissociation energy at 0 K": "4-ClC6H4NH2 → C6H6N (SMILES Nc1cc[c]cc1) + Cl", "eV": {"ωB97M-V": 4.25, "PBE0-D3(BJ)": 4.19, "r²SCAN-D4": 4.06, "B2GP-PLYP-D3(BJ)": 4.18, "CCSD(T)": 4.15}, "agreement": "They agree on its sign, and span 0.19 eV (4% of ωB97M-V's).", "of_which_eV": {"zero-point": -0.1, "spin–orbit": -0.04}}, {"dissociative ionisation": "e⁻ + 4-ClC6H4NH2 → C6H6N⁺ (from the SMILES Nc1cc[c]cc1) + Cl + 2 e⁻", "eV": {"ωB97M-V": 11.79, "PBE0-D3(BJ)": 11.69, "r²SCAN-D4": 11.53, "B2GP-PLYP-D3(BJ)": 11.83, "CCSD(T)": 11.85}, "agreement": "They agree on its sign, and span 0.32 eV (3% of ωB97M-V's).", "of_which_eV": {"zero-point": -0.08, "spin–orbit": -0.04}, "dissociation_energy_of_4-ClC6H4NH2⁺_into_these_in_ωB97M-V_eV": 4.21}, {"dissociative ionisation": "e⁻ + 4-ClC6H4NH2 → C6H6N (SMILES Nc1cc[c]cc1) + Cl⁺ + 2 e⁻", "eV": {"ωB97M-V": 17.24, "PBE0-D3(BJ)": 17.16, "r²SCAN-D4": 17.08, "B2GP-PLYP-D3(BJ)": 17.07, "CCSD(T)": 17.05}, "agreement": "They agree on its sign, and span 0.19 eV (1% of ωB97M-V's).", "of_which_eV": {"zero-point": -0.1, "spin–orbit": -0.01}, "dissociation_energy_of_4-ClC6H4NH2⁺_into_these_in_ωB97M-V_eV": 9.66}, {"dissociative attachment": "e⁻ + 4-ClC6H4NH2 → C6H6N⁻ (from the SMILES Nc1cc[c]cc1) + Cl", "eV": {"ωB97M-V": 3.22, "PBE0-D3(BJ)": 3.37, "r²SCAN-D4": 3.3, "B2GP-PLYP-D3(BJ)": 3.2, "CCSD(T)": 3.1}, "agreement": "They agree on its sign, and span 0.27 eV (8% of ωB97M-V's).", "of_which_eV": {"zero-point": -0.15, "spin–orbit": -0.04}}, {"dissociative attachment": "e⁻ + 4-ClC6H4NH2 → C6H6N (SMILES Nc1cc[c]cc1) + Cl⁻", "eV": {"ωB97M-V": 0.67, "PBE0-D3(BJ)": 0.67, "r²SCAN-D4": 0.49, "B2GP-PLYP-D3(BJ)": 0.67, "CCSD(T)": 0.63}, "agreement": "They agree on its sign, and span 0.18 eV (27% of ωB97M-V's).", "of_which_eV": {"zero-point": -0.1, "spin–orbit": 0.0}}, {"ion pair": "e⁻ + 4-ClC6H4NH2 → C6H6N⁺ (from the SMILES Nc1cc[c]cc1) + Cl⁻ + e⁻", "eV": {"ωB97M-V": 8.21, "PBE0-D3(BJ)": 8.17, "r²SCAN-D4": 7.96, "B2GP-PLYP-D3(BJ)": 8.32, "CCSD(T)": 8.33}, "agreement": "They agree on its sign, and span 0.37 eV (5% of ωB97M-V's).", "of_which_eV": {"zero-point": -0.08, "spin–orbit": 0.0}}]}], "notes": ["In ωB97M-V the lowest dissociative ionisation here is e⁻ + 4-ClC6H4NH2 → C6H5ClN⁺ (from the SMILES [NH]c1ccc(Cl)cc1) + H + 2 e⁻, at 11.73 eV. Another is lower in r²SCAN-D4.", "In ωB97M-V the lowest dissociative attachment here is e⁻ + 4-ClC6H4NH2 → C6H6N (SMILES Nc1cc[c]cc1) + Cl⁻, at 0.67 eV. It's the lowest in the other methods too."]}, "structures": [{"species": "4-ClC6H4NH2", "spin": "singlet", "starts_relaxed": {"by the learned potential": 24, "by DFT": 1}, "in_ωB97X-D3(BJ)": {"parts": [{"part": "NH2", "count": 1, "distances_Å": {"N–H": [1.008, 1.008]}, "Hirshfeld_charge_e": 0.05}, {"part": "C", "count": 1, "distances_Å": {"N–C": 1.397}, "Hirshfeld_charge_e": 0.04}, {"part": "CH", "count": 1, "distances_Å": {"C–C": 1.404, "C–H": 1.094}, "Hirshfeld_charge_e": -0.01}, {"part": "CH", "count": 2, "distances_Å": {"C–C": 1.393, "C–H": 1.092}, "Hirshfeld_charge_e": 0.01}, {"part": "C", "count": 1, "distances_Å": {"C–C": 1.395}, "Hirshfeld_charge_e": -0.02}, {"part": "Cl", "count": 1, "distances_Å": {"C–Cl": 1.736}, "Hirshfeld_charge_e": -0.06}, {"part": "CH", "count": 1, "distances_Å": {"C–C": [1.393, 1.404], "C–H": 1.094}, "Hirshfeld_charge_e": -0.01}], "zero_point_energy_eV": 2.962, "atoms_Å": "N 0.000 0.000 0.000; C 1.393 -0.004 -0.098; C 2.104 -1.214 -0.154; C 3.488 -1.220 -0.306; C 4.183 -0.015 -0.404; Cl 5.908 -0.021 -0.595; C 3.493 1.196 -0.347; C 2.108 1.200 -0.197; H -0.409 -0.830 0.400; H -0.406 0.845 0.370; H 1.564 -2.162 -0.083; H 4.035 -2.165 -0.349; H 4.043 2.137 -0.422; H 1.571 2.152 -0.160"}}, {"species": "4-ClC6H4NH2⁺", "spin": "doublet", "⟨S²⟩_in_ωB97M-V": 0.78, "starts_relaxed": {"by the learned potential": 34, "by DFT": 2}, "in_ωB97X-D3(BJ)": {"parts": [{"part": "NH2", "count": 1, "distances_Å": {"N–H": [1.012, 1.012]}, "Hirshfeld_charge_e": 0.33, "Hirshfeld_spin": 0.26}, {"part": "C", "count": 1, "distances_Å": {"N–C": 1.328}, "Hirshfeld_charge_e": 0.12, "Hirshfeld_spin": 0.12}, {"part": "CH", "count": 1, "distances_Å": {"C–C": 1.438, "C–H": 1.093}, "Hirshfeld_charge_e": 0.09, "Hirshfeld_spin": 0.14}, {"part": "CH", "count": 1, "distances_Å": {"C–C": 1.368, "C–H": 1.092}, "Hirshfeld_charge_e": 0.09, "Hirshfeld_spin": -0.02}, {"part": "C", "count": 1, "distances_Å": {"C–C": 1.423}, "Hirshfeld_charge_e": 0.07, "Hirshfeld_spin": 0.25}, {"part": "Cl", "count": 1, "distances_Å": {"C–Cl": 1.683}, "Hirshfeld_charge_e": 0.12, "Hirshfeld_spin": 0.13}, {"part": "CH", "count": 1, "distances_Å": {"C–C": 1.423, "C–H": 1.092}, "Hirshfeld_charge_e": 0.09, "Hirshfeld_spin": -0.02}, {"part": "CH", "count": 1, "distances_Å": {"C–C": [1.368, 1.438], "C–H": 1.093}, "Hirshfeld_charge_e": 0.09, "Hirshfeld_spin": 0.14}], "zero_point_energy_eV": 2.982, "atoms_Å": "N 0.000 0.000 0.000; C 1.263 0.410 -0.002; C 2.334 -0.548 -0.072; C 3.633 -0.119 -0.074; C 3.921 1.273 -0.004; Cl 5.522 1.793 -0.007; C 2.871 2.231 0.066; C 1.567 1.814 0.068; H -0.236 -0.983 -0.049; H -0.768 0.657 0.050; H 2.099 -1.614 -0.125; H 4.459 -0.832 -0.129; H 3.121 3.293 0.118; H 0.751 2.539 0.122"}}], "notes_on_the_results": {"doubts": ["In the reference determinant of B2GP-PLYP-D3(BJ), C6H5ClN (SMILES [NH]c1ccc(Cl)cc1) is a mixture of spins (⟨S²⟩ is 0.99, against 0.75 for a pure doublet), which makes B2GP-PLYP-D3(BJ) less sure."]}, "run_times": ["search over shapes, conformers and spins, with the learned potential OrbMol-v2, 4 runs (11 to 14 atoms): 20 to 39 s each on 4 vCPUs (AMD EPYC).", "ωB97X-D3(BJ) relaxations of a neutral species, with its vibrations, and its single points in four functionals and with spin–orbit coupling, and its ions at that structure, its Hartree–Fock orbitals and its dipole in small fields, in PySCF, 4 runs (11 to 14 atoms): 480 to 1,038 s each on 8 vCPUs (AMD EPYC).", "CCSD(T) in a quadruple-zeta basis, in PySCF, 21 runs (11 to 14 atoms): 170 to 3,430 s each on 16 vCPUs (AMD EPYC, Intel Xeon).", "search over the ions' shapes, conformers and spins, with the learned potential OrbMol-v2, 5 runs (3 to 14 atoms): 16 to 72 s each on 4 vCPUs (AMD EPYC).", "ωB97X-D3(BJ) relaxations of a cation, with its vibrations, and its single points in four functionals and with spin–orbit coupling, in PySCF, 4 runs (11 to 14 atoms): 309 to 847 s each on 8 vCPUs (AMD EPYC, Intel Xeon).", "ωB97X-D3(BJ) relaxations of an anion, in PySCF (14 atoms): 133 s on 8 vCPUs (AMD EPYC).", "ωB97X-D3(BJ) relaxations of an anion, with its vibrations, and its single points in four functionals and with spin–orbit coupling, in PySCF, 3 runs (11 to 13 atoms): 381 to 641 s each on 8 vCPUs (AMD EPYC).", "ωB97X-D3(BJ) relaxations of a neutral species, with its vibrations, and its single points in four functionals and with spin–orbit coupling, and its ions at that structure, its Hartree–Fock orbitals and its dipole in small fields, in PySCF, 3 runs (1 to 3 atoms): 6 to 36 s each on 4 vCPUs (AMD EPYC).", "CCSD(T) in a quadruple-zeta basis, in PySCF, 9 runs (1 to 3 atoms): 4 to 10 s each on 4 vCPUs (AMD EPYC).", "ωB97X-D3(BJ) relaxations of a cation, with its vibrations, and its single points in four functionals and with spin–orbit coupling, in PySCF, 3 runs (1 to 3 atoms): 4 to 22 s each on 4 vCPUs (AMD EPYC).", "ωB97X-D3(BJ) relaxations of an anion, with its vibrations, and its single points in four functionals and with spin–orbit coupling, in PySCF, 3 runs (1 to 3 atoms): 4 to 26 s each on 4 vCPUs (AMD EPYC)."]}